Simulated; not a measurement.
{"formula": "SrAgAl2Si", "space_group": "Imm2", "property": "optical response and colour of a metal", "method": {"name": "r²SCAN", "program": "dft", "known_error": "In our tests on 21 metals, its reflectance near 633 nm missed the measured one by 4 percentage points in the median, but by 19 to 28 in copper, TiN and AuAl₂, and in an earlier test by 38 in VN."}, "notes": ["The spectrum is that of independent particles, without local fields or spin–orbit coupling. The free electrons' damping isn't calculated, but taken as 0.1 eV. The transitions between bands are smeared by 0.1 eV, and their lifetimes, which would smooth peaks and dips, are left out.", "A reflectance is a flat surface's at normal incidence, and the colour is that of its mirror reflection in daylight. They and ε are means over polarisations. The film is free-standing and has that mean ε, and the sunlight is AM1.5G. The sphere is far smaller than the wavelength, and a value for a range is a mean over photon energy.", "r²SCAN puts the filled d bands of Ag too high, so any transitions from them begin too low, in a true metal by some tenths of an eV.", "The lowest plasmon is taken as the first energy at which ε₁ rises through zero with an ε₂ under 2, or under 5 if that zero is sharp. The strongest peak of energy loss can lie far higher. Over 8 eV ε₁ often grazes zero, so the plasmon can be many eV wide, and another zero could have counted. Its energy hasn't been tested against measurement."], "caution": "The crystal's structure or ground state is in some doubt; see the notes after the results.", "structure": {"cell": {"a": 4.237, "b": 4.431, "c": 11.081}, "sites": [["Sr", "2a", 0, 0, 0], ["Ag", "2b", 0, 0.5, 0.2559], ["Al", "2a", 0, 0, 0.6173], ["Al", "2b", 0, 0.5, 0.756], ["Si", "2a", 0, 0, 0.3908]], "relaxed_in": "r²SCAN", "starting_structure": "a calculated one from the Alexandria database"}, "values": {"unscreened_plasma_energy_of_free_electrons_eV": 4.32, "least_unscreened_plasma_energy_over_polarisations_eV": 2.99, "polarisation_of_plasmon_and_onset": "along a", "lowest_plasmon_eV": 13.49, "interband_onset_eV": 0.33, "reflectance_percent": {"450 nm": 55, "550 nm": 47, "633 nm": 47, "650 nm": 47}, "permittivity_at_633_nm": {"ε1": 6.8, "ε2": 19}, "interband_ε2": {"0.5 eV": 11, "0.75 eV": 20, "1 eV": 13, "1.25 eV": 16, "1.5 eV": 14, "2 eV": 18, "3 eV": 19, "5 eV": 5.4}, "colour_CIELAB": {"L*": 75, "a*": 2, "b*": -7, "C*": 7}, "sunlight_absorbed_by_an_opaque_piece_percent": 48, "daylight_through_a_10_nm_film_percent": 24, "width_of_hyperbolic_range_eV": 0.12, "absorption_of_a_small_sphere_in_water_um2_per_um3": {"400 to 700 nm": 11, "700 to 1350 nm": 6.9}, "mean_interband_ε2_from_800_to_2500_nm": 16}, "ground_state": {"method": "r²SCAN", "program": "dft", "energy_above_hull_meV_per_atom": 37, "magnetic_order": "none"}, "notes_on_the_results": {"notes": ["The free electrons' plasma energy is 4.32 eV (5.2 along a, 4.5 along b and 3.0 along c). The plasmon is given for light polarised along a, where the crystal conducts best. That polarisation's ε₁ first rises through zero at 1.37 eV, but with an ε₂ of 11 that is too damped to count as a plasmon. The lowest zero that is sharp, or has little loss, is the plasmon at 13.49 eV.", "Up to 8 eV, the mean ε₂ of the transitions between bands has local peaks of 21 at 0.7 eV and 23 at 2.6 eV. For light polarised along a, the ε₂ of the transitions between bands first reaches 1 at 0.33 eV. A clear window, in which it stays under 1 just above the plasmon, is looked for only where the plasmon lies under 5 eV.", "At 633 nm, by axis, ε is 6.6 + 12i along a, 9.0 + 14i along b and 4.7 + 30i along c. Depending on the polarisation, it reflects 40% along a, 42% along b and 58% along c, a contrast of 18 points.", "Between 0.5 and 5 eV, a small sphere of it in water absorbs with its most prominent peak at 1.36 eV, where its cross-section for each volume is 8.8 μm² per μm³ and ε is −0.42 + 11i for the polarisation that absorbs most. By 5 eV that cross-section has risen further, to 97. The sphere's plasmon needs ε₁ near −3.5 and a small ε₂.", "From 0.62 eV to 0.74 eV the crystal is hyperbolic: ε₁ is negative for one polarisation and positive for another, and in both larger in size than ε₂. The loss matters least at 0.69 eV, where ε is −29 + 25i along a, −20 + 42i along b and 14 + 12i along c. Its lower end is set by the positive ε₁, and just beyond it ε is 9.9 + 10i along c. Its upper end is set by the negative ε₁, and just beyond it ε is −24 + 24i along a.", "The remaining notes are on the crystal's structure and ground state.", "The crystal lies 37 meV per atom above another structure of this formula, one from our own calculations in space group I4mm."]}, "run_times": {"this_property": ["r²SCAN single point with independent-particle optics (5 atoms, 576 k-points, 56 bands, k·p interpolation between the k-points): 63 s on 4 vCPUs (AMD EPYC)."]}}